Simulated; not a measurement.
{"material": "amorphous Ge₀.₆Mg₀.₄O₁.₆ on 4H-SiC", "family": "amorphous insulators on GaN and silicon carbide", "design": {"channel": "4H-SiC", "host": "Ge", "guest": "Mg", "share": 0.4, "nitrogen": 0}, "what": "band alignment of amorphous Ge₀.₆Mg₀.₄O₁.₆ on 4H-SiC(0001)", "method": "The line-up is the mean of 10 stacks in r²SCAN, and the insulator's edges are the median of 6 vibrating cells in dielectric-dependent PBE0. All were quenched with the learned potential PET-MAD. The channel's edges are HSE06's, with spin–orbit coupling. The code is our DFT code, but for the channel's lattice and spin–orbit shift and the permittivity, which are VASP's. The interfaces are abrupt, with no interlayer. A stack has a gap if r²SCAN gives it over 0.3 eV at its one k-point. The others are averaged in, and the barriers are unsound if they are the majority. The optical permittivity is from r²SCAN in VASP.", "check_against_measurements": {"summary": "Barriers for holes were compared with 18 photoemission values from three groups, mostly of simple oxides on GaN. A change of insulator within one group's values was 0.63 eV off, against 1.03 eV for predicting no change, but among the metal oxides alone it was hardly better than predicting no change. Barriers for electrons failed the same check (1.6 eV off, no better than no change), and oxynitrides, the interface's own dipole and the other properties are unchecked.", "properties": {"barrier for holes": {"bar": "missed, with an error in a change of 0.63 eV, where 0.5 was allowed and predicting no change gives 1.03", "least_change_taken_as_resolved": "0.65 eV"}}, "failed": {"barrier for electrons": "an error in a change of 1.63 eV, against a bar of 0.50 and 1.60 for predicting no change"}}, "known_limit": "Against 12 measured cases on GaN and SiC, ten of this method's conduction edges were within about 0.8 eV, as often high as low. MgO's was about 3 eV too low, and that of an oxide of Al and Ti 1.5 eV too high. So a change in the barrier for electrons between insulators was no better than predicting none.", "caveats": ["By our own rule, a cell is partly crystallised if its cations' strongest Bragg peak is over half a perfect crystal's. Glassy ones have 0.15 to 0.4 of it, and some lie between.", "The hybrid's gaps of these glasses can miss those of real films by about 2 eV either way. Silica's is 9.9 eV against a measured 8.9 (Afanas'ev and Stesmans, 2000), and MgO's barriers on GaN are 2.3 eV for holes and 0.1 for electrons, against a measured 1.2 and 2.8 (Supardan and colleagues, 2019)."], "percent_of_stacks_with_a_gap": 80.0, "channel_gap_ev": 3.137, "values": {"electron_barrier_ev": 0.125, "hole_barrier_ev": 2.84, "insulator_gap_ev": 6.102, "density_g_cm3": 3.734, "optical_permittivity": 2.786}, "standard_errors_of_sampling": {"electron_barrier_ev": 0.145, "hole_barrier_ev": 0.159, "insulator_gap_ev": 0.093, "density_g_cm3": 0.048, "optical_permittivity": 0.022}, "partly_crystallised_but_counted_with_the_rest": {"stacks": "0 of 10", "cells_of_the_glass": "0 of 6"}, "definitions": "The barrier for holes is the channel's valence edge less the insulator's, and that for electrons is the insulator's conduction edge less the channel's. By our own rule, the glass's valence edge passes over one filled level for every 20 anions, which in oxides usually puts it 0.2 to 0.7 eV under the highest, and with nitrogen can put it further. Its conduction edge passes over up to as many empty levels that are spread over fewer than ten atoms.", "run_times": ["r²SCAN and HSE06 on the channel's crystal in our DFT code (8 atoms): 8 s on 16 vCPUs (Intel Xeon).", "melt, quench and vibrations of the glass with PET-MAD, 6 runs (117 atoms): 1,031 to 1,097 s each on 4 vCPUs (Intel Xeon).", "r²SCAN relaxation of the glass in our DFT code, 6 runs (117 atoms): 153 to 381 s each on 16 vCPUs (AMD EPYC, Intel Xeon).", "levels of the glass in our DFT code, once with HSE06 and twice with dielectric-dependent PBE0, 6 runs (117 atoms): 289 to 491 s each on 16 vCPUs (AMD EPYC).", "melt and quench of the insulator on the channel with PET-MAD, 10 runs (292 atoms): 1,388 to 2,058 s each on 16 vCPUs (AMD EPYC).", "r²SCAN relaxation of the stack in our DFT code, 10 runs (388 atoms): 175 to 1,020 s each on 16 vCPUs (AMD EPYC, Intel Xeon)."]}